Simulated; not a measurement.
{"formula": "Nb3RuPt2", "space_group": "Pmma", "property": "Mössbauer parameters", "of": {"nucleus": "99Ru"}, "method": {"name": "r²SCAN", "program": "dft", "known_error": "In our tests its isomer shifts missed 11 measured ones by 0.06 mm/s on average, of a range of 1.9."}, "notes": ["The parameters are for atoms at rest. Velocities are for the γ ray of 89.4 keV. The coupling is eQVzz, for the excited level's tabulated quadrupole moment Q of +231 mb (Stone, IAEA, INDC(NDS)-0833, 2021).", "The hyperfine field rests on the calculated magnetic order, leaves out its orbital and dipolar parts, which can be as large, and isn't given as a value. In our tests on two oxides, with parallel spins, it was 0.9 and 2.9 times the measured one.", "The isomer shift is against Ru metal, from the density at the nucleus by a straight line that is fitted to the measured shifts of 11 sites. Four of those are complex ions, which we calculated in salts of our own choice. We haven't compared this nucleus's calculated couplings with measured ones.", "Spin–orbit coupling is left out, which can move the gradients at and beside Pt. In our tests it moved some heavy elements' by next to nothing, and Bi's in Bi₂Se₃ by over half.", "The gradients are those of the magnetic state, whose order, uneven filling of the orbitals or slight distortion can give a site a gradient or an asymmetry that the structure's symmetry forbids."], "caution": "The crystal's structure or ground state is in some doubt; see the notes after the results.", "values": {"sites": {"Ru": {"isomer_shift_mm_per_s": 0.08, "quadrupole_coupling_mm_per_s": -0.48, "Vzz_1e21_V_per_m2": -6.14, "asymmetry": 0.25, "Vzz_axis": "along b (towards a neighbouring Ru)", "contact_hyperfine_field_T": null}}}, "structure": {"cell": {"a": 13.837, "b": 2.827, "c": 4.956}, "sites": [["Nb", "2e", 0.25, 0, 0.1959], ["Nb", "4i", 0.0916, 0, 0.8121], ["Ru", "2f", 0.25, 0.5, 0.6849], ["Pt", "4j", 0.0801, 0.5, 0.319]], "relaxed_in": "r²SCAN", "starting_structure": "a calculated one from the Open Quantum Materials Database"}, "ground_state": {"method": "r²SCAN", "program": "dft", "energy_above_hull_meV_per_atom": 79, "magnetic_order": "antiferromagnetic", "kind_of_order_is_decided_in_this_method": false}, "notes_on_the_results": {"notes": ["At Ru the calculation gives a contact hyperfine field of size 2.7 T.", "By Löwdin's projections, Ru's d orbitals hold 7.31 electrons, and dxy + dx²−y² − (dxz + dyz)/2 − dz² is −0.02, with z along the axis of Vzz. These counts move charge from anions to cations, so they compare only between sites with like neighbours, and to about 0.03 electron. A positive imbalance makes Vzz more positive, but uneven p orbitals, which aren't counted, often outweigh it.", "The remaining notes are on the crystal's structure and ground state.", "The magnetic order is undecided, since the lowest states are too close to rank with confidence. DFT often gives a metal weak moments that the real one lacks, so this one's may not be real."]}, "run_times": {"this_property": ["r²SCAN single point with electric field gradients, 2 runs (24 atoms, spin-polarised): 2.6 min (240 k-points) and 4.7 min (510 k-points) on 16 vCPUs.", "r²SCAN single point (24 atoms, 240 k-points, spin-polarised): 3.1 min on 16 vCPUs (AMD EPYC).", "Together these used 2.8 vCPU-hours."]}}